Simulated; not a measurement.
{"formula": "BaIrO3", "space_group": "C2/c", "property": "a calculation that gave no result", "of": {"calculation": "a calculation of masses in HSE06", "settings": {"carriers": "both"}}, "method": {"name": "a calculation of masses in HSE06, for the crystal as relaxed in r²SCAN", "program": "dft"}, "notes": ["The remaining notes are on the crystal's structure and ground state.", "The measured crystal that matches it was made under high pressure, and may be only metastable at normal pressure.", "A real form can lie above another if it is made at high pressure or temperature. DFT can also misrank two forms, as r²SCAN puts rutile above anatase, and hcp Co above bcc.", "Without a U, r²SCAN can turn an insulating oxide or halide with moments into a metal.", "The magnetic orders were compared without spin–orbit coupling, which is strong on Ir, and can change which is lowest.", "r²SCAN can give a metal moments that are too large, or that the real one lacks, and can choose the wrong order."], "caution": "The crystal's structure or ground state is in some doubt; see the notes after the results.", "structure": {"cell": {"a": 5.759, "b": 9.905, "c": 14.414, "beta": 91.91}, "sites": [["Ba", "4e", 0, 0.0038, 0.25], ["Ba", "8f", 0.0097, 0.3336, 0.5937], ["Ir", "4a", 0, 0, 0], ["Ir", "8f", 0.0102, 0.3349, 0.1546], ["O", "4e", 0, 0.4858, 0.25], ["O", "8f", 0.0459, 0.1548, 0.0874], ["O", "8f", 0.2021, 0.0892, 0.9079], ["O", "8f", 0.2196, 0.4097, 0.4429], ["O", "8f", 0.2765, 0.2367, 0.7425]], "relaxed_in": "r²SCAN", "starting_structure": "a measured one from the Crystallography Open Database"}, "ground_state": {"method": "r²SCAN", "program": "dft", "energy_above_hull_meV_per_atom": 36, "magnetic_order": "ferromagnetic"}, "notes_on_the_results": {"notes": ["It was stopped before it finished.", "The remaining notes are on the crystal's structure and ground state.", "The crystal lies 36 meV per atom above another structure of this formula, one from our own calculations in space group Pnma.", "Spin–orbit coupling takes the ground state's largest spin moment from 0.64 to 0.29 μB."]}, "run_times": {"this_calculation": ["HSE06 single point with band energies, 39 runs (30 atoms, 42 k-points, spin-polarised): from 95 min (bands at 1 k-point) to 4.9 h (bands at 7 k-points) on 32 vCPUs (AMD EPYC), summing to 129 h."]}}